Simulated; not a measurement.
{"formula": "Sc2CrSi2", "space_group": "C2/m", "property": "magnetic ground state among collinear orders", "method": {"name": "r²SCAN", "program": "dft", "known_error": "On metals of V to Ni other than oxides and halides in our tests, it told rightly whether a magnet has a net moment or is an antiferromagnet in 82 of 96, made strong magnets' net moments 14% too large on average, and gave moments to 13 of 22 that have no magnetic order. Its competing phases and elements may have used any of our builds. Put on one zero, their energies agreed within 0.13 meV per atom in nine of ten, but about one magnetic run in fifty ended in another state."}, "notes": ["The moments are spins alone, and a site's is that within a sphere whose radius is about 0.4 of its atom's shortest bond.", "A label such as Sc1 counts that element's sites, in the structure's order.", "r²SCAN puts the magnetic metals Cr, Fe and Co too low in energy beside many of their compounds, so one that has been made can seem unstable, most of all where that element is among its competing phases.", "Plain r²SCAN's moments in the antiferromagnetic metals that we tested were about right where the measured ones are large, but 1 to 2 μB too high where those are about 2 μB or less. Plain r²SCAN also gives moments, small or large, to many metals that have no magnetic order."], "caution": "Some of these results are doubtful; see the notes after them.", "values": {"magnetic_order": "antiferromagnetic", "kind_of_order_is_decided_in_this_method": true, "net_moment_μB_per_formula_unit": 0.0, "site_moments_μB": {"Sc1": [0.03, -0.03], "Sc2": [0.1, -0.1], "Cr": [2.78, -2.78], "Si2": [0.04, -0.04]}, "list_of_orders": [{"order": "the ground state's order (spins opposed in all of the Cr–Cr pairs at 3.02 Å, all at 4.96 Å and all at 6.39 Å)", "energy_meV_per_magnetic_atom": -83}, {"order": "spins opposed in all of the Cr–Cr pairs at 3.02 Å, none at 4.96 Å and 1/3 at 6.39 Å", "energy_meV_per_magnetic_atom": -73}, {"order": "spins opposed in all of the Cr–Cr pairs at 3.02 Å, all at 4.96 Å and 2/3 at 6.39 Å", "energy_meV_per_magnetic_atom": -71}, {"order": "spins opposed in all of the Cr–Cr pairs at 3.02 Å, none at 4.96 Å and none at 6.39 Å", "energy_meV_per_magnetic_atom": -50}, {"order": "parallel spins", "energy_meV_per_magnetic_atom": 0}]}, "structure": {"cell": {"a": 10.463, "b": 3.996, "c": 9.534, "beta": 118.34}, "sites": [["Sc", "4i", 0.0077, 0, 0.1786], ["Sc", "4i", 0.1856, 0, 0.6052], ["Cr", "4i", 0.2756, 0, 0.1266], ["Si", "4i", 0.3701, 0, 0.9329], ["Si", "4i", 0.4861, 0, 0.6176]], "relaxed_in": "r²SCAN", "starting_structure": "a calculated one from the Alexandria database"}, "ground_state": {"method": "r²SCAN", "program": "dft", "energy_above_hull_meV_per_atom": 40}, "notes_on_the_results": {"notes": ["By their coarse meshes of k-points, the list's energies can be several meV off.", "Spins are opposed in all of the Cr–Cr pairs at 2.98 Å and in none at 4.00 Å. The spins form alternating (001) layers, 2.1 to 6.3 Å apart.", "This is the lowest state found from 13 collinear starts. The list's distances and energies, per Cr, are from rougher runs with fewer k-points, on the structure relaxed from parallel spins. With the two compared states relaxed and with the full k-points, this state lies 121 meV per Cr below parallel spins. The list leaves out further states, from −17.1 up."]}}